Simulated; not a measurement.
{"formula": "PtAg3Au4", "space_group": "Immm", "property": "Bader charges", "method": {"name": "r²SCAN, with Bader's analysis of the density", "program": "our DFT code", "known_error": "In our tests on over 100 crystals, our DFT code's and VASP's mean charges of an element differed by 0.01 e in the median, and by about 0.3 e at most, in perchlorates, where our DFT code's match a calculation with all the electrons."}, "notes": ["Sites are numbered by element in the order of the structure's list, and are given only where an element's atoms differ by 0.05 e or more.", "A Bader charge is not an oxidation state: in a salt it's usually smaller, and in an alloy it also counts how the atoms share the space.", "Our own script averages the atoms' charges, and gives any maximum of the density on a bond between two like atoms of a non-metal or metalloid to those atoms.", "Electrons between the atoms, as in an electride, count as an atom's unless the density has a maximum there.", "The values leave out spin–orbit coupling."], "structure": {"cell": {"a": 2.946, "b": 4.821, "c": 19.46}, "sites": [["Pt", "2a", 0, 0, 0], ["Ag", "2c", 0.5, 0.5, 0], ["Ag", "4i", 0, 0, 0.2432], ["Au", "4j", 0.5, 0, 0.1196], ["Au", "4j", 0.5, 0, 0.3694]], "relaxed_in": "r²SCAN", "starting_structure": "a calculated one from the Alexandria database"}, "values": {"mean_charges_e": {"Pt": -0.24, "Ag": 0.2, "Au": -0.09}, "charges_of_unlike_sites_e": {"Ag1": 0.27, "Ag2": 0.17}, "mean_basin_volumes_Å3": {"Pt": 18.1, "Ag": 15.9, "Au": 18.1}}, "ground_state": {"method": "r²SCAN", "program": "our DFT code", "energy_above_hull_meV_per_atom": 60, "magnetic_order": "none"}, "run_times": {"this_property": ["Our DFT code, r²SCAN single point with Bader charges (8 atoms, 640 k-points): 60 s on 4 vCPUs (Intel Xeon)."]}}